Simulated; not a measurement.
{"formula": "Mg8RhAu2", "space_group": "C2/m", "property": "electric field gradients and quadrupole couplings", "method": {"name": "r²SCAN", "program": "dft", "known_error": "These runs use's own PAW data, which differ from the ground state's."}, "notes": ["The gradients are for atoms at rest. Vzz is the tensor's principal value of largest size. A coupling is the size of eQVzz/h, for the isotope's tabulated quadrupole moment Q (Stone, IAEA, INDC(NDS)-0833, 2021). A site's number counts its element's sites in the structure's order.", "Spin–orbit coupling is left out, which can move the gradients at and beside Au. In our tests it moved some heavy elements' by next to nothing, and Bi's in Bi₂Se₃ by over half."], "caution": "Some of these results are doubtful; see the notes after them.", "structure": {"cell": {"a": 15.095, "b": 4.563, "c": 6.55, "beta": 112.22}, "sites": [["Mg", "4i", 0.1036, 0, 0.4326], ["Mg", "4i", 0.1624, 0, 0.9305], ["Mg", "4i", 0.317, 0, 0.7454], ["Mg", "4i", 0.4773, 0, 0.214], ["Rh", "2a", 0, 0, 0], ["Au", "4i", 0.3169, 0, 0.3224]], "relaxed_in": "r²SCAN", "starting_structure": "a calculated one from the Alexandria database"}, "values": {"sites": {"Mg1": {"Vzz_1e21_V_per_m2": 2.44, "asymmetry": 0.47, "isotope": "25Mg", "quadrupole_coupling_size_MHz": 11.7, "highest_NQR_line_MHz": 3.39}, "Mg2": {"Vzz_1e21_V_per_m2": -0.85, "asymmetry": 0.29, "isotope": "25Mg", "quadrupole_coupling_size_MHz": 4.08, "highest_NQR_line_MHz": 1.21}, "Mg3": {"Vzz_1e21_V_per_m2": -0.35, "asymmetry": 0.53, "isotope": "25Mg", "quadrupole_coupling_size_MHz": 1.67, "highest_NQR_line_MHz": 0.478}, "Mg4": {"Vzz_1e21_V_per_m2": 1.32, "asymmetry": 0.8, "isotope": "25Mg", "quadrupole_coupling_size_MHz": 6.34, "highest_NQR_line_MHz": 1.73}, "Rh": {"Vzz_1e21_V_per_m2": -2.34, "asymmetry": 0.16}, "Au": {"Vzz_1e21_V_per_m2": 12.3, "asymmetry": 0.64, "Vzz_axis": "towards a neighbouring Mg", "isotope": "197Au", "quadrupole_coupling_size_MHz": 162, "highest_NQR_line_MHz": 86.7}}}, "ground_state": {"method": "r²SCAN", "program": "dft", "energy_above_hull_meV_per_atom": 36, "magnetic_order": "none"}, "notes_on_the_results": {"notes": ["At Au, a coarser mesh of k-points changes the gradient by 6%.", "By Löwdin's projections in the DFT code, Au's d orbitals hold 9.83 electrons, and dxy + dx²−y² − (dxz + dyz)/2 − dz² is −0.01, with z along the axis of Vzz. These counts move charge from anions to cations, so they compare only between sites with like neighbours, and to about 0.03 electron. A positive imbalance makes Vzz more positive, but uneven p orbitals, which aren't counted, often outweigh it.", "The gradient at Au is less sure than the known error says. Those of linear gold(I) were 11 to 38% too small, and those of square-planar gold(III) up to 1.9 mm/s off, most of all where the measured one is near zero.", "At Mg1, Mg2, Mg3, Mg4 and Rh, a coarser mesh of k-points may change the gradient by up to a quarter, or by 0.04 × 10²¹ V/m² where it is small.", "Where the asymmetry is near 1, Vzz's sign and axis say little."]}, "run_times": {"this_property": ["r²SCAN single point with electric field gradients (11 atoms, 960 k-points): 3.7 min on 4 vCPUs (Intel Xeon).", "r²SCAN single point with electric field gradients on a coarser k-mesh as a check (11 atoms, 480 k-points): 1.9 min on 4 vCPUs (Intel Xeon).", "r²SCAN single point (11 atoms, 480 k-points): 18 s on 16 vCPUs (AMD EPYC).", "Together these used 27 vCPU-minutes."]}}